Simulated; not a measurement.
{"formula": "K2Mn(SO4)2·2H2O", "space_group": "P-1", "property": "refractive index and optical absorption", "method": {"name": "r²SCAN+U by independent particles, moved to HSE06's gap, without excitons, local fields, phonons or spin–orbit coupling", "program": "dft", "known_error": "We have no test on magnets, and in our tests on 54 other crystals with direct gaps over 1.2 eV, it missed the refractive index measured below the gap by 3% on average."}, "notes": ["In a magnet one shift for all transitions is crude, and those within an ion's own shell, which colour many such crystals, are missing.", "The onsets share the error of HSE06's gap. We have no test on such salts of divalent manganese, and in our tests on ten ionic halides without moments, to which it gave 4 to 6 eV, HSE06 was 1.1 to 2.6 eV narrower than the measured band gap.", "The remaining notes are on the crystal's structure and ground state.", "In our tests on oxides of divalent Mn or Ni, the gap in r²SCAN with a U was mostly too narrow, by up to 1.8 eV.", "r²SCAN+U can choose the wrong magnetic order, or give one to a crystal that really has none."], "caution": "Some of these results are doubtful; see the notes after them.", "values": {"refractive_index_at_long_wavelengths": 1.56, "electronic_permittivity": 2.43, "refractive_index_at_589_nm": 1.57, "refractive_index_at_589_nm_by_polarisation": {"at 10° from b": 1.56, "at 35° from a": 1.58, "at 16° from c": 1.58}, "birefringence_at_long_wavelengths": 0.02, "birefringence_at_589_nm": 0.021, "abbe_number": 78, "onset_of_direct_absorption_at_1_per_μm_eV": 6.73, "onset_above_band_gap_eV": 0.83, "onset_of_direct_absorption_at_10_per_μm_eV": 7.63, "direct_absorption_at_589_nm_per_μm": 0, "efficiency_of_an_ideal_solar_cell_0.5_μm_thick_by_direct_absorption_percent": 0.0}, "structure": {"cell": {"a": 6.543, "b": 7.312, "c": 10.693, "alpha": 72.76, "beta": 74.07, "gamma": 69.93}, "sites": [["K", "2i", 0.2102, 0.249, 0.0994], ["K", "2i", 0.2635, 0.733, 0.43], ["Mn", "2i", 0.2465, 0.0321, 0.7496], ["H", "2i", 0.1616, 0.4315, 0.7173], ["H", "2i", 0.2638, 0.6563, 0.8612], ["H", "2i", 0.3694, 0.6769, 0.7082], ["H", "2i", 0.3659, 0.3355, 0.7923], ["S", "2i", 0.2559, 0.7748, 0.075], ["S", "2i", 0.2679, 0.2274, 0.4138], ["O", "2i", 0.0746, 0.3693, 0.36], ["O", "2i", 0.1113, 0.8752, 0.1846], ["O", "2i", 0.142, 0.6585, 0.0417], ["O", "2i", 0.1903, 0.1068, 0.5468], ["O", "2i", 0.235, 0.7271, 0.7721], ["O", "2i", 0.2931, 0.3187, 0.729], ["O", "2i", 0.3087, 0.9327, 0.9558], ["O", "2i", 0.3929, 0.087, 0.323], ["O", "2i", 0.4165, 0.3324, 0.4255], ["O", "2i", 0.4646, 0.6446, 0.1184]], "relaxed_in": "r²SCAN+U (U = 1.7 eV on Mn)", "starting_structure": "a measured one from the Crystallography Open Database"}, "ground_state": {"method": "r²SCAN+U", "program": "dft", "energy_above_hull_meV_per_atom": 0, "magnetic_order": "antiferromagnetic"}, "notes_on_the_results": {"notes": ["Every transition is moved up by 1.09 eV, which makes the least direct gap 6.08 eV, as in HSE06. The band gap in HSE06 is 5.90 eV, and without phonons nothing is absorbed between the two.", "The transition across r²SCAN+U's least direct gap, at Γ, is forbidden or nearly so: its Kane energy 2|p|²/m is under 0.01 eV. The first transition at that point whose mean Kane energy is 1 eV or more lies 2.59 eV higher.", "Direct absorption that is under 1 per μm, but can still matter in a thick piece, begins at the least direct gap of 6.08 eV.", "Some polarisation reaches 1 per μm at 6.61 eV, but from 6.83 to 7.04 eV none does, and only at 7.54 eV do they all. The first polarisation lies at 30° from c and the last at 29° from a, 81° apart. In between, the strongest absorption falls back to 0.75 per μm, at 6.84 eV.", "Up to 13 eV, the mean ε₂, smoothed, has peaks of 0.39 at 7.9 eV and 2.6 at 11.3 eV.", "A weaker band lies below the main absorption, and the onset at 1 per μm may be either's."]}, "run_times": {"this_property": ["HSE06 single point with band energies (38 atoms, 18 k-points, bands at 7 k-points, spin-polarised): 4.4 min on 16 vCPUs (AMD EPYC).", "r²SCAN+U single point with independent-particle optics, 2 runs (38 atoms, 90 k-points, spin-polarised): 2.0 min (1 k-point for the optics, 77 empty bands) and 31 min (112 empty bands) on 16 vCPUs.", "Together these used 9.8 vCPU-hours."]}}